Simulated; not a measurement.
{"formula": "ThRhAl", "space_group": "P-62m", "property": "a calculation that gave no result", "of": {"calculation": "a search for hops in a learned potential", "settings": {"ion": "Al", "by": "vacancy"}}, "method": {"name": "a search for hops in a learned potential, for the crystal as relaxed in r²SCAN", "program": "UPET 0.3.1, and the DFT code"}, "structure": {"cell": {"a": 7.157, "c": 4.163}, "sites": [["Th", "3f", 0.4204, 0, 0], ["Rh", "1a", 0, 0, 0], ["Rh", "2d", "1/3", "2/3", 0.5], ["Al", "3g", 0.7732, 0, 0.5]], "relaxed_in": "r²SCAN", "starting_structure": "a calculated one from the Materials Project"}, "ground_state": {"method": "r²SCAN", "program": "dft", "energy_above_hull_meV_per_atom": 0, "magnetic_order": "none"}, "notes_on_the_results": {"notes": ["No barrier is given for Al by vacancies, since the lowest path that was found between Al's own sites needs a hop of 5.02 Å, while Rh's lie 2.64 Å from them, so that a cycle of jumps through those, which isn't tried, may be lower. So DFT had no sound path to calculate. The search ran in the learned potential PET-MAD, in a supercell of 54 atoms that repeats every 11.0 Å, with the crystal's lattice held. The vacancy and its saddles were then relaxed again in a cell of 324 atoms (18.1 Å), whose energies are given. Energies are counted from the vacancy's lowest form. The hops are one of 2.81 Å along ⟨1 −1 0⟩, with its saddle at 0.75 eV; one of 5.02 Å, at 3.78 eV; one of 4.16 Å along c, at 3.80 eV; one of 4.93 Å along ⟨2 −1 0⟩, at 4.16 eV. As the potential relaxes them, without DFT, the hops that it followed to a saddle cross the crystal along c at 3.78 eV, which fails a check and may be far off. That figure doesn't count as a value. Every barrier, place, length and energy here, but the perfect crystal's, comes from structures that the learned potential relaxed and DFT didn't. Within one search, any second potential only recalculates the energies, with no atom moved, and its figures aren't given here."]}, "run_times": {"this_calculation": ["The learned potential PET-MAD, relaxations and nudged elastic bands for a vacancy's hops, then single points of the smaller cell in PET-OMat (53 atoms, at least 4 paths, minima and saddles relaxed again with 323 atoms): 9.5 min on 16 vCPUs (AMD EPYC)."]}}